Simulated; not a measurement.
{"formula": "KNaNdTaO5", "space_group": "P4/nmm", "property": "point defect", "of": {"defect": "interstitial H"}, "method": {"name": "r²SCAN supercell at one k-point, searched from several starting structures in PBEsol, corrected for its size, and set against HSE06's band edges", "program": "VASP 6.6.1, with our DFT code for the band edges and the permittivity, and pydefect 0.10.1 for the correction", "known_error": "Hydrogen's levels were 0.07 eV from measured ones on average in eight semiconductors, though in wide gaps it came out deep where a shallow state is also seen; formation energies were 0.5 eV off for Schottky and Frenkel pairs, nearly all in halides, and a like calculation of neutral oxygen vacancies was 0.8 eV off."}, "notes": ["Charges from +1 to −1 were calculated, in a supercell of 72 atoms whose images lie 11.5 Å apart. There, at one mean-value k-point, away from Γ, VASP relaxed twelve defect structures with PBEsol, and then, with r²SCAN, the best at each charge that the defect held. A relaxation stops, often at its first step in the second functional, once it is predicted to gain under 4 meV more in the first or 8 meV in the second, and that gain is counted. One that runs out of steps may have up to 50 meV left. The size correction (after Kumagai and Oba) uses a static permittivity of 11.9 to 12.9 by axis.", "Only its likeliest places were calculated, so a lower one may have been missed. Only the nearest neighbours are listed, so longer bonds may be left out. In such a compound of Ta, HSE06's gap may be too wide as well as too narrow, and the levels' depths err with it. The edges' error also passes into the formation energies of charged states, and of those with a shallow or localised carrier.", "The remaining notes are on the crystal's structure and ground state.", "Nd is calculated as trivalent, with its 4f electrons held in the core, so their moment and levels are left out. Its PAW file is pslibrary's, regenerated with an added f projector that was set by agreement with VASP.", "The gap in r²SCAN is usually too narrow, but the 4f levels that are left out, above all Pr's and Tb's, can really lie inside a wide gap, and make the real one narrower still.", "The ground state's values with spin–orbit coupling are our DFT code's without it, plus the changes that VASP finds in r²SCAN, since our DFT code can't add it with our PAW files that hold 4f electrons in the core."], "caution": "Some of these results are doubtful; see the notes after them.", "values": {"host_band_gap_eV": 4.97, "stable_charges": [1, -1], "further_charges_may_be_stable": true, "transition_levels": [{"charges": "+1/-1", "above_valence_band_eV": 3.17, "below_conduction_band_eV": 1.8}], "formation_energy_with_fermi_level_at_valence_band_top_eV": {"+1": -1.71, "-1": 4.63}, "formation_energy_with_fermi_level_in_mid_gap_eV": 0.78, "growth_for_these_energies": {"favours_the_defect": "most", "chemical_potentials_from_elements_at_0_K_eV": {"H": -0.71}, "in_equilibrium_with": ["H₂ gas at 1000 K and 1 bar"]}}, "structure": {"origin_choice": 2, "cell": {"a": 5.742, "c": 8.246}, "sites": [["K", "2a", 0.75, 0.25, 0], ["Na", "2c", 0.25, 0.25, 0.2409], ["Nd", "2b", 0.75, 0.25, 0.5], ["Ta", "2c", 0.25, 0.25, 0.7431], ["O", "2c", 0.25, 0.25, 0.9664], ["O", "8j", 0.0201, 0.0201, 0.6726]], "relaxed_in": "r²SCAN", "starting_structure": "a calculated one from the Materials Project"}, "ground_state": {"method": "r²SCAN", "program": "our DFT code", "energy_above_hull_meV_per_atom": 0, "magnetic_order_without_4f_moments": "none"}, "notes_on_the_results": {"notes": ["Aligned by the mean electrostatic potential, HSE06's valence-band top lies 0.72 eV below r²SCAN's, and its conduction-band bottom 0.30 eV above r²SCAN's, whose gap is 3.95 eV with the supercell's settings. These values leave out spin–orbit coupling, which hardly changes the ground state's gap. The 4f electrons of Nd are held in the core, so any band edge, level or trapping that they would bring is left out. Unless it is said below, a deep level stays put while those edges move, so its depth changes by that edge's shift.", "The level (+1/−1) is where those two charges cross, but the charge 0 may be stable between them, since the search for a trapped electron found only one that has at most a quarter of its orbital on any one atom, and whose depth this method can't give. Such a carrier can still be a small polaron that one atom shares with its neighbours. By r²SCAN or r²SCAN+rVV10, with the self-interaction taken out, most that we examined had over two thirds of their orbital on seven atoms. The charge of −1 may not be stable at all, since the state at a charge of 0 may lie lower.", "At a charge of +1, it has 1 O at 1.00 Å. At a charge of −1, it has 1 Ta at 1.96 Å and 1 Na at 2.10 Å.", "These further numbers aren't settled. A state at a charge of 0 isn't counted, since a carrier might trap itself more deeply. If it is counted, then by r²SCAN's own states, at +1, 0 and −1, the metastable (+1/0) lies 0.30 eV below the conduction-band bottom. At a charge of 0 the search for a trapped electron found one that is bound by 0.60 eV, but only 22% of it lies on its leading atom. The distortion that traps the electron costs 1.07 eV, so that its light would peak at 3.30 eV.", "H₂ is taken as no richer than at 1000 K and 1 bar, and all else is at 0 K. Steam and hydrogen's other gaseous compounds are counted only as solids at 0 K, so in a crystal that hydrogen reduces easily the true formation energy is higher. With the Fermi level less than 1.71 eV above the valence-band top, or less than 0.34 eV below the conduction-band bottom, its energy is below zero, so it would form until it had pushed the Fermi level back."]}, "run_times": {"this_property": ["Our DFT code, r²SCAN single point (18 atoms, 36 k-points): 5 s on 4 vCPUs (AMD EPYC).", "Our DFT code, HSE06 single point (18 atoms, 32 k-points): 19 s on 16 vCPUs (AMD EPYC).", "Our DFT code, r²SCAN single point with band energies (18 atoms, 64 k-points, bands at 4 k-points): 15 s on 4 vCPUs (Intel Xeon).", "Our DFT code, r²SCAN DFPT Γ-point phonons, permittivity and Born charges with their ground state (18 atoms, 36 k-points): 2.6 min on 16 vCPUs (AMD EPYC).", "pydefect, finite-size charge corrections, 18 runs: 2 to 3 s each on 4 vCPUs (Intel Xeon), summing to 42 s.", "Its runs, timed or not, include those on the perfect crystal, and any on an element, but not those behind its hull of competing phases."]}}